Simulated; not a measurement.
{"formula": "PuS2", "space_group": "P4/nmm", "property": "phonon spectrum", "method": {"name": "harmonic phonons by finite displacements in r²SCAN", "program": "Our DFT code for the forces and phonopy 4.13 for the interpolation, with our own scripts for the force constants and sums", "known_error": "In our tests of r²SCAN, 11 of 136 crystals with a measured structure had an imaginary mode, and in 7 crystals whose lowest mode was at 20i to 73i cm⁻¹, VASP's lay within 9 cm⁻¹ of it."}, "notes": ["The force constants are from frozen waves at 6 distinct wavevectors, on a superlattice that is at least 7 Å across.", "The electrons are smeared by 0.15 eV, which weakens any anomaly that comes from the Fermi surface.", "The zone's boundary is listed only where a wave doubles the cell.", "The k-points can move a metal's low modes far: in our tests a denser mesh raised one by half in one metal, and made a large imaginary one real in another.", "A negative frequency is an imaginary one.", "The vibrations are calculated without spin–orbit coupling, which can shift them with such heavy atoms.", "We haven't tested the vibrations of any compound of Np, Pu, Am or Cm against measurement.", "The remaining notes are on the crystal's structure and ground state.", "A real form can lie above another if it is made at high pressure or temperature. DFT can also misrank two forms, as r²SCAN puts rutile above anatase, and hcp Co above bcc.", "A partly filled 5f shell has several states in r²SCAN, and a calculation can end in one that is up to 0.1 eV per atom above the lowest, with another gap and another ranking of the magnetic orders.", "r²SCAN puts the filled 5f levels of plutonium too high and the empty ones too low, which can close a gap.", "r²SCAN can give a metal moments that are too large, or that the real one lacks, and can choose the wrong order."], "caution": "Some of these results are doubtful; see the notes after them.", "structure": {"origin_choice": 2, "cell": {"a": 3.966, "c": 7.858}, "sites": [["Pu", "2c", 0.25, 0.25, 0.2698], ["S", "2a", 0.75, 0.25, 0], ["S", "2c", 0.25, 0.25, 0.6396]], "relaxed_in": "r²SCAN", "starting_structure": "a calculated one from the Materials Project"}, "values": {"has_imaginary_modes": true, "most_imaginary_frequency_cm-1": -69, "most_imaginary_at": "X", "highest_frequency_cm-1": 290, "optical_frequencies_at_gamma_cm-1": [57, 57, 101, 150, 150, 188, 192, 192, 231, 231, 248, 253, 278, 290, 290], "frequencies_at_zone_boundary_cm-1": {"X": [-69, -69, 18, 18, 96, 96, 115, 115, 125, 125, 216, 216, 220, 220, 223, 223, 272, 272], "R": [-64, -64, -18, -18, 97, 97, 107, 107, 138, 138, 199, 199, 222, 222, 249, 249, 260, 260], "Z": [40, 40, 46, 46, 73, 76, 153, 153, 189, 189, 204, 230, 231, 231, 262, 278, 290, 290], "A": [78, 78, 81, 81, 85, 85, 158, 158, 200, 200, 219, 219, 237, 237, 265, 265, 274, 274], "M": [80, 80, 80, 80, 86, 86, 155, 155, 192, 192, 225, 225, 249, 249, 258, 258, 272, 272]}, "dispersion_cm-1": {"(ζ, 0, 0)": {"ζ = 0": [0, 0, 0, 57, 57, 101, 150, 150, 188, 192, 192, 231, 231, 248, 253, 278, 290, 290], "ζ = 1/8*": [-18, 23, 39, 59, 69, 94, 135, 142, 188, 195, 195, 228, 229, 247, 257, 273, 275, 276], "ζ = 1/4*": [-58, 42, 53, 62, 83, 91, 104, 128, 189, 203, 203, 209, 218, 241, 242, 245, 265, 270], "ζ = 3/8*": [-92, -32, 50, 56, 92, 103, 108, 120, 141, 165, 210, 210, 213, 223, 231, 234, 270, 270], "ζ = 5/12*": [-93, -35, 39, 47, 92, 109, 112, 118, 119, 149, 212, 212, 216, 220, 228, 230, 271, 272], "ζ = 1/2": [-69, -69, 18, 18, 96, 96, 115, 115, 125, 125, 216, 216, 220, 220, 223, 223, 272, 272]}, "(ζ, ζ, 0)": {"ζ = 0": [0, 0, 0, 57, 57, 101, 150, 150, 188, 192, 192, 231, 231, 248, 253, 278, 290, 290], "ζ = 1/8*": [-12, 32, 46, 68, 70, 90, 118, 143, 190, 195, 200, 220, 231, 248, 258, 258, 269, 273], "ζ = 5/24*": [-45, 50, 70, 78, 81, 83, 93, 148, 193, 198, 199, 209, 210, 248, 249, 249, 261, 266], "ζ = 1/4*": [-43, 57, 78, 81, 84, 85, 91, 159, 176, 195, 198, 206, 215, 244, 249, 250, 261, 264], "ζ = 3/8*": [72, 77, 79, 85, 86, 91, 115, 148, 194, 195, 213, 215, 236, 251, 255, 256, 259, 261], "ζ = 1/2": [80, 80, 80, 80, 86, 86, 155, 155, 192, 192, 225, 225, 249, 249, 258, 258, 272, 272]}, "(0, 0, ζ)": {"ζ = 0": [0, 0, 0, 57, 57, 101, 150, 150, 188, 192, 192, 231, 231, 248, 253, 278, 290, 290], "ζ = 1/8*": [13, 13, 22, 56, 56, 99, 150, 150, 190, 192, 192, 231, 231, 244, 256, 278, 290, 290], "ζ = 1/4*": [24, 24, 42, 54, 54, 94, 151, 151, 191, 191, 195, 231, 231, 238, 259, 278, 290, 290], "ζ = 3/8*": [34, 34, 50, 50, 60, 86, 152, 152, 190, 190, 201, 231, 231, 233, 262, 278, 290, 290], "ζ = 1/2": [40, 40, 46, 46, 73, 76, 153, 153, 189, 189, 204, 230, 231, 231, 262, 278, 290, 290]}}, "density_of_states": {"bin_width_cm-1": 20, "percent_of_modes": [1, 2, 4, 10, 11, 5, 3, 4, 2, 8, 12, 10, 11, 10, 0], "percent_imaginary": 4.4}, "mean_frequency_cm-1": null, "zero_point_energy_meV_per_atom": null, "vibrational_entropy_J_per_K_mol_atoms": null, "isochoric_heat_capacity_J_per_K_mol_atoms": null}, "ground_state": {"method": "r²SCAN", "program": "our DFT code", "energy_above_hull_meV_per_atom": 66, "magnetic_order": "antiferromagnetic", "kind_of_order_is_decided_in_this_method": false}, "notes_on_the_results": {"notes": ["The imaginary modes weren't calculated again with more k-points, although too few can make one where the bands are steep.", "There are imaginary modes at 2 of the 6 wavevectors that were calculated. The lowest calculated mode is 69i cm⁻¹ at X. It has 73% of its kinetic energy on S and 27% on Pu, and moves the atoms mostly perpendicular to c. S moves furthest. So in r²SCAN the crystal would distort at 0 K, but that functional can invent such a mode in a magnetic metal. In our test it gave a stable ferromagnet (hcp Co) a mode of about 250i cm⁻¹ in two codes, where PBEsol has a real one at 266 cm⁻¹. The interpolation between the waves goes down to 93i cm⁻¹, which may be its own error.", "The sums over the modes don't count as values, since they need every mode to be real. With every imaginary mode, which is 4.4% of all, taken as a real one of the same size, the sums over the zone give a mean frequency of 163 cm⁻¹, a zero-point energy of 30.2 meV per atom, and at 298 K an entropy of 36.1 and a heat capacity of 23.5 J/(K·mol of atoms).", "The forces are those of its calculated antiferromagnetic order at 0 K.", "The dispersion's lines are in the reciprocal axes of the conventional cell, and run from Γ up to the wave that doubles the primitive cell. A point with * is interpolated, which is least sure for the lowest branches, and can make a real mode imaginary. On a superlattice under 10 Å across, a low mode with * can be off by half or more, as one was in our test of HfVGe. A mode with * that lies below the lowest calculated one may be the interpolation's own error. Here the interpolation may well make the lowest modes too soft.", "The remaining notes are on the crystal's structure and ground state.", "Another structure of this formula, one from Alexandria in space group Pbcm, lies 53 meV per atom below the crystal.", "The ground state's moments on plutonium are the spins alone, without the orbital moments that spin–orbit coupling brings. The real moments on plutonium, and their order, may be quite different, or they may vanish.", "The magnetic order is undecided, since the lowest states are too close to rank with confidence."]}, "run_times": {"this_property": ["Our DFT code, r²SCAN single point, 20 runs (spin-polarised): from 26 s (12 atoms, 400 k-points) to 23 min (24 atoms, 200 k-points) on 16 vCPUs (AMD EPYC), summing to 2.2 h.", "phonopy, phonon spectrum and thermal properties from given force constants (6 atoms): 2 s on 4 vCPUs (AMD EPYC).", "phonopy, phonon density of states from given force constants (6 atoms): 1 s on 4 vCPUs (AMD EPYC).", "phonopy, phonon dispersion from given force constants (6 atoms): 1 s on 4 vCPUs (AMD EPYC).", "Together these used 35 vCPU-hours."]}}